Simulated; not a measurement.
{"formula": "Zn3P2S8", "space_group": "P-4n2", "property": "point defect", "of": {"defect": "Zn vacancy", "site": ["Zn", "2a", 0, 0, 0]}, "method": {"name": "r²SCAN supercell at one k-point, searched from several starting structures in PBEsol, corrected for its size, and set against HSE06's band edges", "program": "VASP 6.6.1, with our DFT code for the band edges and the permittivity, and pydefect 0.10.1 for the correction", "known_error": "This sort of defect wasn't checked systematically, but donors' levels deeper than 0.1 eV were 0.4 eV from measured ones on average, and anion vacancies' 0.6 eV, and localised holes were up to 0.8 eV too deep; formation energies were 0.5 eV off for Schottky and Frenkel pairs, nearly all in halides, and a like calculation of neutral oxygen vacancies was 0.8 eV off."}, "notes": ["The remaining notes are on the crystal's structure and ground state.", "The gap in r²SCAN is typically 20 to 30% too narrow, by our tests."], "caution": "Some of these results are doubtful; see the notes after them.", "values": {"host_band_gap_eV": 3.46, "stable_charges": [0, -1, -2], "further_charges_may_be_stable": true, "transition_levels": [{"charges": "0/-1", "above_valence_band_eV": null, "below_conduction_band_eV": null}, {"charges": "-1/-2", "above_valence_band_eV": 1.06, "below_conduction_band_eV": 2.39, "kind": "hole localised at the defect"}], "formation_energy_with_fermi_level_at_valence_band_top_eV": {"0": 1.88, "-1": 2.39, "-2": 3.45}, "formation_energy_with_fermi_level_in_mid_gap_eV": 0.0, "growth_for_these_energies": {"favours_the_defect": "most", "chemical_potentials_from_elements_at_0_K_eV": {"Zn": -1.99}, "in_equilibrium_with": ["elemental S", "solid Zn₄(P₂S₆)₃ from the Materials Project"]}, "opposite_growth": {"chemical_potentials_from_elements_at_0_K_eV": {"Zn": -1.82}, "in_equilibrium_with": ["solid ZnS from the Materials Project", "solid Zn₄(P₂S₆)₃ from the Materials Project"], "adds_to_formation_energy_eV": 0.17}, "unpaired_electrons": {"0": 0, "-1": 1, "-2": 0}, "capture_of_a_carrier": {"charge_before": -1, "captures": "electron", "zero_phonon_line_eV": 2.39, "relaxation_energy_eV": 0.61, "mean_phonon_energy_meV": 35, "huang_rhys_factor": 17.5, "classical_barrier_to_nonradiative_capture_eV": 1.3, "emission_peak_if_radiative_eV": 1.78, "emission_width_at_300_K_eV": 0.45}}, "structure": {"cell": {"a": 7.833, "c": 9.096}, "sites": [["Zn", "2a", 0, 0, 0], ["Zn", "4h", 0, 0.5, 0.0154], ["P", "4f", 0.2423, 0.2577, 0.25], ["S", "8i", 0.0235, 0.7485, 0.8622], ["S", "8i", 0.0312, 0.237, 0.3749]], "relaxed_in": "r²SCAN", "starting_structure": "a measured one from the Crystallography Open Database"}, "ground_state": {"method": "r²SCAN", "program": "our DFT code", "energy_above_hull_meV_per_atom": 0, "magnetic_order": "none"}, "notes_on_the_results": {"notes": ["Charges from +4 to −2 were calculated, in a supercell of 52 atoms whose images lie 11.1 Å apart. There, at one mean-value k-point, away from Γ, VASP relaxed 44 defect structures with PBEsol, and then, with r²SCAN, the best at each charge that the defect held. A relaxation stops, often at its first step in the second functional, once it is predicted to gain under 4 meV more in the first or 8 meV in the second, and that gain is counted. One that runs out of steps may have up to 50 meV left. The size correction (after Kumagai and Oba) uses a static permittivity of 8.0 to 9.2 by axis. Of two sites it is on the one that is lowest at a charge of −2, by 0.44 eV in PBEsol. Its other charges were started only there, and on another site its levels may differ.", "Aligned by the mean electrostatic potential, HSE06's valence-band top lies 0.44 eV below r²SCAN's, and its conduction-band bottom 0.30 eV above r²SCAN's, whose gap is 2.72 eV with the supercell's settings. Unless it is said below, a deep level stays put while those edges move, so its depth changes by that edge's shift.", "The level (0/−1) isn't settled, since if the localised hole comes out too deep, it comes out too near the valence band. The crossing (0/−2) doesn't depend on that, and lies 0.79 eV above the valence-band top. At the level (−1/−2) the hole is localised on a pair of S that were 3.46 Å apart. Its energy is taken from the orbital that it empties, in the distorted cell with that orbital filled, since r²SCAN would spread it out, and moves with the valence-band top from r²SCAN to HSE06.", "At a charge of −2, its 4 nearest S (at first 2.34 Å away) move about 0.1 Å inwards. At a charge of 0, one S atom nearby moves 1.0 Å towards the site, and then has 1 S at 2.03 Å and 1 P at 2.20 Å, while 3 other S atoms move 0.5 to 1.0 Å. At a charge of −1 the defect has the localised hole. It is shared by two S, which close from 3.46 to 3.14 Å and hold 42% and 38% of its orbital.", "At a charge of −1 the defect can capture an electron from the conduction-band bottom, which frees 2.39 eV. The atoms then move, by 2.8 amu^½ Å in mass-weighted distance, and give 0.61 eV to phonons, so the emission peaks at 1.78 eV. Of that relaxation, 0.16 eV is the correction for the cell's size, mostly for the ions' polarisation beyond it. The motion and its forces are only those within the cell. By the forces that set off that motion, the phonons' mean energy is 35 meV, and so the Huang–Rhys factor is 17. That makes the band 0.34 eV wide at half its height in the cold, and 0.45 eV at 300 K. The two states' parabolas cross 1.3 eV up, which is the classical barrier to capture without light. Any error in HSE06's gap passes into these energies. Stiff modes rule the phonons' mean energy, so the Huang–Rhys factor is a lower bound. The electron is taken from its band's edge, though by this method it first traps itself in this crystal, by 0.42 eV, which would lower the zero-phonon line by as much. In our tests in GaN, this method's emission peaks were 0.15 to 0.9 eV too low.", "At a charge of 0 or above, the vacancy's holes can bond the anions around it in many ways. So further starting structures brought those anions together, or moved one towards the empty site. The most promising new structures, if any, were also relaxed in r²SCAN, and count where it finds them clearly lower. A still lower one isn't ruled out. At a charge of +1, r²SCAN's own state would be stable. It is left out, since this method can't put a further hole's energy on the same footing as the trapped first one's, so the defect may well turn positive.", "These further numbers aren't settled. A state at a charge of +2 isn't counted, since this method can't put a further, loosely held hole on the same footing as the trapped first one. If it is counted, then by r²SCAN's own states, at +4, +3, +2, +1, 0, −1 and −2, without the trapped one, (+2/0) lies 0.46 eV above the valence-band top.", "With the Fermi level at the valence-band top, S on Zn's site and a distant vacancy of S together cost 0.5 eV less, so there this vacancy may turn into such a pair. By this method a hole also traps itself in the perfect crystal, by 0.15 eV, so no more than the rest of its depth binds it to the defect.", "These numbers aren't settled, and are only for information. Counted from the valence-band top, the runs put the level (0/−1) at 0.51 eV.", "With the Fermi level less than 1.73 eV below the conduction-band bottom its energy is below zero, so it would form until it had pushed the Fermi level back.", "The charge −1 is stable by only 0.28 eV, which is within this method's error, so it may not be stable at all. Only the nearest neighbours are listed, so longer bonds may be left out. HSE06 often makes so wide a gap too narrow, by a few tenths of an eV or, in the widest, by over 2 eV, so levels may lie further from one edge or both than is given, and one just inside the true gap may be missed. The edges' error also passes into the formation energies of charged states, and of those with a shallow or localised carrier."]}, "run_times": {"this_property": ["Our DFT code, r²SCAN single point (26 atoms, 3×3×3 k-mesh): 17 s on 4 vCPUs (AMD EPYC).", "Our DFT code, HSE06 single point with band energies (26 atoms, 3×3×3 k-mesh, bands at 1 k-point): 2.6 min on 16 vCPUs (AMD EPYC).", "Our DFT code, r²SCAN single point with band energies (26 atoms, 32 k-points, bands at 4 k-points): 17 s on 4 vCPUs (AMD EPYC).", "Our DFT code, r²SCAN DFPT Γ-point phonons, permittivity and Born charges with their ground state (26 atoms, 36 k-points, further k-points of its own for the field's response): 1.7 min on 16 vCPUs (AMD EPYC).", "pydefect, finite-size charge corrections, 52 runs: 2 to 5 s each on 4 vCPUs, summing to 1.9 min.", "Its runs, timed or not, include those on the perfect crystal, and any on an element, but not those behind its hull of competing phases."]}}